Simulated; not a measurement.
{"formula": "CuSb6O8(SO4)2", "space_group": "P-1", "property": "lattice thermal conductivity", "of": {"temperature_K": 300}, "method": {"name": "the phonons' Boltzmann equation with three-phonon, four-phonon and isotope scattering but none by spins, and wave-like tunnelling between branches, on forces from r²SCAN+rVV10", "program": "The DFT code, phono3py 4.13 and FourPhonon 1.3, with our own scripts for the force constants", "known_error": "In our tests near 300 K, some in PBEsol, crystals that were too anharmonic for this method or had imaginary modes came out at 0.3 to 4 times the measured value."}, "notes": ["The forces are those of the antiferromagnetic state that was calculated, at 0 K. Heat that the spins carry is left out, and so is their scattering of phonons. That scattering would lower the lattice's part, above all where the spins are disordered. In our test at 300 K, MnF₂, MnO and MnTe, and NiO and Fe₂O₃ with a U, came out at 0.7 to 1.4 times their measured conductivities, but Cr₂O₃ at 3.4 times.", "An element's sites are numbered in the order in which the structure lists them.", "Wavevectors q are in the reciprocal axes of the conventional cell.", "The values leave out spin–orbit coupling.", "The remaining notes are on the crystal's structure and ground state.", "r²SCAN binds monovalent Cu in oxides too weakly against divalent Cu and the metal, by about 0.1 eV for each Cu atom in our test against measurement. So it makes Cu₂O unstable against CuO and Cu, though the real one is stable.", "Without a U, the gap in r²SCAN+rVV10 of a compound with moments on an open d shell can be several times too narrow.", "r²SCAN+rVV10 can choose the wrong magnetic order, or give one to a crystal that really has none."], "caution": "Some of these results are doubtful; see the notes after them.", "structure": {"cell": {"a": 5.514, "b": 7.654, "c": 9.263, "alpha": 96.37, "beta": 93.7, "gamma": 109.89}, "sites": [["Cu", "1a", 0, 0, 0], ["Sb", "2i", 0.2963, 0.9822, 0.7195], ["Sb", "2i", 0.3423, 0.356, 0.303], ["Sb", "2i", 0.3431, 0.6636, 0.9829], ["O", "2i", 0.0361, 0.16, 0.1835], ["O", "2i", 0.058, 0.5187, 0.2715], ["O", "2i", 0.1058, 0.2603, 0.5982], ["O", "2i", 0.2482, 0.8499, 0.2533], ["O", "2i", 0.323, 0.7342, 0.4791], ["O", "2i", 0.3314, 0.129, 0.9227], ["O", "2i", 0.4422, 0.7985, 0.7961], ["O", "2i", 0.4638, 0.48, 0.1278], ["S", "2i", 0.1283, 0.712, 0.3559]], "relaxed_in": "r²SCAN+rVV10", "starting_structure": "a measured one from the Crystallography Open Database"}, "values": {"conductivity_W_per_m_K": null}, "ground_state": {"method": "r²SCAN+rVV10", "program": "dft", "energy_above_hull_meV_per_atom": 10, "magnetic_order": "antiferromagnetic"}, "notes_on_the_results": {"notes": ["The conductivity isn't settled, since the calculation gives its phonons a mean width of 9.5% of their frequencies, which is too wide for the method, whose limit is 8%. That width may be the method's error, since the crystal has stiff bonds, with phonons up to 1200 cm⁻¹, and where such bonds swing, as in a molecular ion, this method can overstate four-phonon scattering. Without four-phonon scattering, whose calculated rates are unsure once they are so high, the mean width would be 2.9%. The fitted force constants give no imaginary phonon.", "Much of the heat would pass by tunnelling between modes, which this method overestimates in a crystal of weakly bound layers, chains or molecules. The solution itself came to 0.84 W/(m K), as a mean over directions. That and the figures below may be far off, and count as no values. In our tests, crystals that were too anharmonic mostly came out at 0.4 to 0.9 times their measured conductivities, but CuI at 4 times. The force constants were fitted to the forces in 70 randomly displaced supercells, with Born charges found by perturbation theory with PBEsol+U, on the crystal as relaxed in that, with a U of 7 eV on Cu.", "By direction, the solution came to 0.89 W/(m K) along a, 0.98 along b and 0.65 along c, and its principal values are 0.62, 0.90 and 0.99. The lowest lies 13° from the normal to a and b. The lowest isn't settled, since much of it is tunnelling between modes, which this method overestimates across weakly bound layers or chains.", "The heat capacity is 2.10 MJ/(m³ K). In displacements as large as classical thermal motion's, the cubic forces are 14% of the harmonic ones. The strongest bonds set that figure, which says little of a loosely held atom. Over all the modes, most of which carry little heat, the phonons' widths are on average 9.5% of their frequencies, and would be 2.9% without four-phonon scattering. Four-phonon collisions make 36% of the scattering of those that carry the heat.", "Half of the heat is carried by phonons below 36 cm⁻¹, and nine tenths below 424, in a spectrum that reaches 1200 and whose widest gap runs from 722 to 939. Half is carried by free paths of over 5.3 nm, in modes that hold 0.71% of the heat capacity. Half is carried by phonons that are faster than 1.8 km/s, and half by those that live longer than 2.6 ps. These medians follow whichever modes still carry the heat, so more scattering can raise them.", "By frequency, in steps of 100 cm⁻¹ from zero, the shares of the heat are 67, 9, 12, 1, 4 and 3%, with 3% above 600. By branch, counted from the lowest at each wavevector, the first 6 carry 21, 23, 18, 1, 0 and 0%, and the other 69 together 35%.", "These are the 8 modes with the largest shares of the heat on this mesh of 225 wavevectors, each with its number of equivalent wavevectors, its frequency, speed and lifetime, and their joint share: branch 3 at q = (1/9, 0, 0), ×2, 27 cm⁻¹, 3.7 km/s, 10 ps, 5.4%; branch 2 at q = (1/9, 0, 0), ×2, 17 cm⁻¹, 2.8 km/s, 16 ps, 4.5%; branch 3 at q = (0, 0, 1/5), ×2, 27 cm⁻¹, 3.4 km/s, 7.1 ps, 3.3%; branch 2 at q = (1/9, −1/5, 0), ×2, 22 cm⁻¹, 2.4 km/s, 12 ps, 3.1%; branch 3 at q = (0, 1/5, 0), ×2, 37 cm⁻¹, 3.4 km/s, 5.0 ps, 2.8%; branch 2 at q = (0, 1/5, 0), ×2, 23 cm⁻¹, 2.5 km/s, 6.5 ps, 1.9%; branch 1 at q = (1/9, 0, 0), ×2, 12 cm⁻¹, 2.2 km/s, 10 ps, 1.9%; branch 2 at q = (0, 0, 1/5), ×2, 14 cm⁻¹, 2.2 km/s, 10.0 ps, 1.9%. The modes nearest Γ also stand for the longer waves that the mesh misses, so their shares, and those of the lowest frequencies, depend on the mesh. The four-phonon rates are sampled at random, so the lifetime and share of a mode that is scattered mostly that way can be far off.", "It would be 46% higher without four-phonon scattering, the same with one isotope of each element, and the same by relaxation times. Tunnelling between modes gives 49% of it, or 0.41 W/(m K), which is left out of the shares of the heat above. Our own correction for the longest sound waves, which phono3py's mesh samples poorly, gives 9% of the conductivity. In grains of 100 nm, whose walls scatter every phonon, it is 0.79 W/(m K), or 94% as much. Of the heat in those grains, tunnelling aside, half is carried below 38 cm⁻¹ and nine tenths below 439, and the lowest three branches carry 59%. Tunnelling isn't calculated again for the mean values without four-phonon scattering, with one isotope of each element and in grains, but is held at 0.41 W/(m K).", "By the fitted force constants, the lowest optical mode at Γ is 53 cm⁻¹, with 65% of its kinetic energy on O (36% on O3 and 22% on O5), 15% on Sb and 13% on S; and the lowest mode of the waves that double the cell, at q = (0, 0, 1/2), is 19 cm⁻¹, with 61% of its kinetic energy on Sb (22% on Sb3 and 20% on Sb1) and 26% on O. Under 40 cm⁻¹ the fit can be off by tens of cm⁻¹, and can hide a weak instability.", "At 300 K its phonons are strongly damped. Heat then also shifts their frequencies, which is left out, and can change the value by a third or more. The widths and the four-phonon share may be too high, and the conductivity too low, since the crystal has stiff bonds, with phonons up to 1200 cm⁻¹, and where such bonds swing, as in a molecular ion, this method can overstate four-phonon scattering.", "A separate calculation of its harmonic spectrum, by frozen waves, found no imaginary mode at its own wavevectors."]}, "run_times": {"this_property": ["Drawing of randomly displaced supercells: 10 s on 4 vCPUs (AMD EPYC).", "r²SCAN+rVV10 single point, 74 runs (spin-polarised): from 52 s (200 atoms, 2 k-points) to 9.6 min (250 atoms, 2×2×2 k-mesh) on 16 vCPUs (AMD EPYC), summing to 3.2 h.", "PBEsol+U single point, 2 runs (50 atoms, 16 k-points, spin-polarised): 16 s each on 16 vCPUs (AMD EPYC).", "PBEsol+U search for the lowest filling of the orbitals (50 atoms, 6 k-points, spin-polarised, light settings): 36 s on 4 vCPUs (AMD EPYC).", "PBEsol+U relaxation, 2 runs (50 atoms, spin-polarised): 57 s (60 k-points, 2 steps) and 73 s (16 k-points, 12 steps) on 16 vCPUs (AMD EPYC).", "PBEsol+U single point with band energies, 2 runs (50 atoms, 60 k-points, spin-polarised): 59 s (bands at 30 k-points) and 2.2 min (bands at 81 k-points) on 16 vCPUs (AMD EPYC).", "PBEsol+U DFPT permittivity and Born charges with their ground state (50 atoms, 36 k-points, 144-point k-mesh for the field's response in a reduced basis, spin-polarised): 15 min on 32 vCPUs (AMD EPYC).", "phono3py and FourPhonon, phonon Boltzmann transport with three-phonon scattering and randomly sampled four-phonon processes, after a fit of force constants to given forces (25 atoms, 225 three-phonon q-points): 19 min on 16 vCPUs (AMD EPYC).", "Together these used 67 vCPU-hours."]}}